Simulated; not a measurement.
{"material": "amorphous SiO₂/largely crystalline HfO₂ with an oxide layer of 75% Zr and 25% Nb", "family": "dipole layers between amorphous silica and largely crystalline hafnia", "design": {"dopant": "Nb", "codopant": "Zr", "share": 75}, "added_cations_1e14_per_cm2": {"Nb": 1.81, "Zr": 5.44}, "method": "Learned potentials made this structure. NEP89 quenched the two films, and PET-MAD relaxed them, and then, with every mass set to 25 u, melted the middle of the stack at 5000 K, held it at 3200 K for 4.5 ps, cooled it to 1400 K in 9 ps and then to 100 K, and relaxed it. r²SCAN at 500 eV (PAW, Γ point, dipole correction) then relaxed it for up to 12 steps, towards 0.12 eV/Å. Atoms tagged 0 stayed where the potentials put them, and those tagged 2 moved as one body. The undoped stacks' and crystalline oxides' values were calculated beforehand in the DFT code, with the same PAW files. A threshold shift is the vacuum step of a blank, which is the same stack with a layer of HfO₂, less this stack's.", "check_against_measurements": "This method missed its check: for six elements, differences between mean shifts were 0.32 V off, where 0.25 was allowed and predicting no change gives 0.44. That supports a large change's direction, and not its size. The other quantities are unchecked. No measured shift was compared for Nb. No measured shift was compared for Zr.", "limits": "There is no silicon channel, gate metal or fixed charge, and the layer was put at the interface by hand. The potentials have no explicit long-range electrostatics. PET-MAD's energies favour large dipoles more than r²SCAN's do, so it probably exaggerates differences between layers. The slab's free faces can set its gap. The melt's height is fixed by an assumed volume for each oxide, which the added thickness mostly repeats.", "note": "This is one small glass. Its step scatters from glass to glass by 0.6 to 1.2 V, depending on the layer, so only the mean of many is a prediction. A state's shares are as the DFT code divides it among the atoms, and another division would give other shares.", "zero_of_the_shifts": "The blank only adds HfO₂ to HfO₂, which should shift nothing, yet its vacuum step lies 0.26 ± 0.05 V from that of the stack with no layer, for an unknown cause. So the zero of these shifts is unsure by about that much, and those from the blank were mostly more negative than the measured ones. This layer's mean shift is negative from the blank and positive from the stack with no layer, so the calculation doesn't show which way it moves a threshold.", "threshold_shift_of_all_cells_V": {"mean": -0.087, "standard_error": 0.065, "cells": 128, "mean_from_the_stack_with_no_layer": 0.178}, "r2SCAN": {"vacuum_step_hafnia_less_silica_eV": -1.177, "slab_gap_eV": 3.359, "highest_filled_state_shares": {"Si": 0.0, "O": 0.95, "Hf": 0.03, "Zr": 0.01, "Nb": 0.0}, "lowest_empty_state_shares": {"Si": 0.0, "O": 0.34, "Hf": 0.06, "Zr": 0.06, "Nb": 0.54}, "threshold_shift_V": -0.601, "largest_force_left_eV_per_angstrom": 0.117, "dopants": {"Nb": {"effective_coordination_number": 5.17, "oxygen_bond_angstrom": 1.965, "share_of_its_oxygens_on_Si": 0.0, "share_of_its_oxygens_on_Hf": 0.75}, "Zr": {"effective_coordination_number": 4.68, "oxygen_bond_angstrom": 2.055, "share_of_its_oxygens_on_Si": 0.17, "share_of_its_oxygens_on_Hf": 0.54}}, "Si_O_Si_bridges": 46, "oxygens_on_one_Si": 4, "O_O_bonds": 0}, "structure_from_the_learned_potentials": {"cell_angstrom": [10.5, 10.5, 29.0], "elements": "Si O O Si O O O O O O O O O O Si O O O O Si O Si O Si O O O Si O O Si O Si Si O O O O O Si O O Si Si Si Si Si O O O O O O Si Si O O O Si Si Si Si O O O O O O Si Si O O O O O Hf O O Hf Hf O O O Hf Hf O Hf O Hf O O Hf O O O O O O O O O O Hf Hf O Hf O Hf Hf Hf O O Hf O O O O O O O O Hf O O O O O O Hf O O Hf O Hf Hf O Hf O Hf Hf Hf O O O O O O O O O O Zr Nb O O O O Zr O Zr Nb O O Zr Zr O O Zr O", "tags": "0110000011001011011111110101001001100110111010111110011011000011000001101222211212122212221112222212212111211111211122111211212112221111222121221111111111111111111111111", "positions_angstrom": [[5.218, 5.362, 7.848], [1.187, 5.966, 11.371], [8.169, 3.734, 9.211], [4.324, 3.213, 5.959], [1.137, 1.319, 5.775], [6.629, 0.207, 5.978], [0.399, 10.289, 7.929], [4.559, 6.758, 7.289], [2.472, 5.446, 9.177], [2.947, 0.659, 9.56], [2.836, 3.386, 5.317], [2.194, 7.564, 6.505], [0.784, 8.013, 9.73], [7.838, 1.337, 8.095], [1.828, 3.905, 8.969], [9.4, 6.07, 9.931], [4.456, 1.588, 6.088], [9.146, 9.336, 9.78], [6.514, 6.307, 11.585], [10.196, 1.49, 11.766], [5.469, 5.351, 9.426], [4.1, 10.088, 9.214], [2.622, 3.158, 10.137], [5.744, 2.193, 11.689], [0.028, 6.51, 5.357], [9.607, 10.494, 12.173], [10.154, 7.907, 7.51], [0.038, 6.932, 10.722], [5.563, 3.87, 5.083], [4.366, 4.037, 7.382], [2.746, 1.697, 10.786], [4.326, 9.26, 6.137], [7.028, 4.199, 5.785], [9.406, 4.763, 8.953], [9.839, 7.829, 11.869], [3.38, 8.829, 8.501], [7.637, 2.713, 5.993], [4.674, 9.625, 10.666], [5.907, 3.799, 11.652], [1.472, 2.885, 6.054], [3.892, 5.348, 11.482], [7.492, 8.802, 11.92], [6.61, 7.586, 12.577], [0.607, 7.782, 6.187], [2.687, 6.097, 10.707], [0.201, 0.11, 6.308], [9.001, 9.173, 11.435], [8.458, 0.612, 15.296], [1.495, 0.455, 15.601], [6.324, 1.644, 13.1], [3.061, 9.506, 12.973], [1.792, 2.91, 7.645], [9.182, 0.542, 5.996], [5.457, 5.206, 11.043], [8.009, 2.12, 9.529], [9.522, 5.233, 7.406], [6.683, 1.738, 10.417], [1.327, 1.35, 11.513], [10.381, 8.952, 8.742], [7.81, 1.194, 6.493], [5.103, 0.162, 6.529], [3.623, 8.076, 7.076], [0.266, 3.993, 9.339], [9.351, 1.774, 10.388], [5.194, 0.178, 8.137], [0.514, 9.245, 5.473], [6.644, 5.122, 7.08], [0.252, 3.848, 5.581], [9.777, 5.136, 5.819], [3.919, 8.733, 11.815], [4.156, 1.751, 11.624], [8.309, 4.967, 5.097], [0.233, 1.882, 19.96], [5.458, 8.417, 22.092], [5.46, 5.698, 21.908], [1.962, 6.952, 23.489], [1.961, 5.699, 21.908], [3.36, 3.704, 16.485], [8.863, 5.823, 19.727], [5.456, 1.697, 23.481], [7.427, 7.847, 16.643], [3.707, 0.404, 23.846], [0.165, 9.806, 20.235], [7.208, 9.535, 22.378], [0.209, 4.29, 22.395], [1.956, 3.172, 22.099], [3.721, 8.53, 18.518], [7.205, 2.844, 23.915], [8.955, 1.697, 23.484], [8.958, 3.175, 22.102], [7.694, 5.258, 17.86], [3.684, 3.212, 18.643], [9.169, 2.24, 17.922], [7.208, 8.099, 23.912], [1.952, 0.449, 21.894], [8.962, 5.703, 21.914], [8.955, 0.45, 21.895], [1.96, 8.419, 22.091], [7.264, 4.504, 20.235], [0.206, 2.844, 23.917], [5.457, 0.446, 21.894], [5.514, 9.739, 15.011], [3.708, 4.287, 22.388], [1.91, 0.63, 19.79], [1.941, 2.016, 18.052], [5.459, 5.829, 19.776], [3.71, 8.101, 23.91], [2.029, 5.958, 19.839], [6.946, 3.255, 18.068], [0.341, 3.398, 18.49], [5.272, 4.468, 18.306], [3.695, 4.514, 20.291], [5.459, 6.951, 23.49], [9.635, 10.175, 17.966], [0.403, 7.146, 19.908], [3.694, 9.776, 20.197], [7.205, 0.402, 23.85], [3.712, 5.656, 23.863], [5.345, 7.238, 18.097], [2.093, 4.614, 18.311], [3.621, 1.769, 20.08], [3.709, 9.535, 22.374], [7.343, 9.826, 20.122], [1.404, 5.452, 15.09], [7.209, 5.656, 23.868], [8.946, 7.638, 18.669], [8.959, 8.422, 22.1], [6.798, 2.628, 16.196], [9.041, 0.735, 19.729], [5.459, 3.171, 22.096], [0.216, 5.656, 23.871], [1.955, 1.697, 23.482], [5.234, 1.98, 18.182], [5.47, 0.693, 19.737], [7.028, 8.377, 18.625], [3.738, 7.069, 20.018], [0.21, 9.537, 22.376], [0.204, 0.402, 23.851], [8.961, 6.954, 23.496], [9.969, 0.934, 16.406], [7.208, 4.289, 22.393], [3.618, 8.553, 16.299], [3.706, 2.845, 23.912], [0.213, 8.1, 23.91], [0.155, 4.528, 20.245], [10.468, 7.809, 16.695], [7.059, 7.04, 20.1], [10.067, 5.219, 17.943], [7.267, 1.807, 19.612], [5.061, 8.063, 12.737], [9.997, 2.64, 12.913], [6.497, 1.113, 14.978], [0.339, 8.403, 18.415], [4.435, 6.17, 15.522], [1.902, 9.665, 18.332], [6.968, 7.234, 14.105], [5.456, 9.754, 18.299], [3.352, 9.935, 14.911], [4.04, 1.311, 15.239], [5.685, 7.723, 15.61], [2.432, 2.293, 15.634], [2.048, 3.027, 14.062], [0.356, 2.851, 16.05], [8.942, 6.314, 16.584], [0.123, 4.012, 14.34], [2.156, 7.136, 18.026], [3.087, 7.651, 10.948], [2.756, 5.761, 16.406], [9.141, 5.102, 15.031]]}, "structure_after_r2SCAN": {"cell_angstrom": [10.5, 10.5, 29.0], "elements": "Si O O Si O O O O O O O O O O Si O O O O Si O Si O Si O O O Si O O Si O Si Si O O O O O Si O O Si Si Si Si Si O O O O O O Si Si O O O Si Si Si Si O O O O O O Si Si O O O O O Hf O O Hf Hf O O O Hf Hf O Hf O Hf O O Hf O O O O O O O O O O Hf Hf O Hf O Hf Hf Hf O O Hf O O O O O O O O Hf O O O O O O Hf O O Hf O Hf Hf O Hf O Hf Hf Hf O O O O O O O O O O Zr Nb O O O O Zr O Zr Nb O O Zr Zr O O Zr O", "tags": "0110000011001011011111110101001001100110111010111110011011000011000001101222211212122212221112222212212111211111211122111211212112221111222121221111111111111111111111111", "positions_angstrom": [[5.218, 5.362, 7.848], [1.193, 5.967, 11.387], [8.156, 3.752, 9.215], [4.324, 3.213, 5.959], [1.137, 1.319, 5.775], [6.629, 0.207, 5.978], [0.399, 10.289, 7.929], [4.559, 6.758, 7.289], [2.441, 5.411, 9.17], [2.96, 0.638, 9.526], [2.836, 3.386, 5.317], [2.194, 7.564, 6.505], [0.8, 8.025, 9.732], [7.838, 1.337, 8.095], [1.803, 3.875, 8.972], [9.423, 6.069, 9.927], [4.456, 1.588, 6.088], [9.14, 9.326, 9.735], [6.525, 6.257, 11.434], [10.19, 1.432, 11.656], [5.406, 5.289, 9.416], [4.117, 10.079, 9.192], [2.583, 3.13, 10.146], [5.724, 2.154, 11.598], [0.028, 6.51, 5.357], [9.594, 10.468, 12.122], [10.154, 7.907, 7.51], [0.053, 6.94, 10.714], [5.563, 3.87, 5.083], [4.366, 4.037, 7.382], [2.731, 1.656, 10.755], [4.326, 9.26, 6.137], [7.028, 4.199, 5.785], [9.404, 4.76, 8.949], [9.831, 7.833, 11.846], [3.38, 8.829, 8.501], [7.637, 2.713, 5.993], [4.754, 9.58, 10.599], [5.894, 3.756, 11.652], [1.472, 2.885, 6.054], [3.872, 5.278, 11.494], [7.463, 8.79, 11.729], [6.677, 7.534, 12.399], [0.607, 7.782, 6.187], [2.696, 6.038, 10.693], [0.201, 0.11, 6.308], [8.992, 9.164, 11.374], [8.435, 0.523, 14.979], [1.509, 0.497, 15.136], [6.37, 1.511, 12.916], [3.061, 9.461, 12.756], [1.792, 2.91, 7.645], [9.182, 0.542, 5.996], [5.43, 5.143, 11.026], [7.989, 2.134, 9.494], [9.522, 5.233, 7.406], [6.626, 1.757, 10.3], [1.305, 1.241, 11.412], [10.381, 8.952, 8.742], [7.81, 1.194, 6.493], [5.103, 0.162, 6.529], [3.623, 8.076, 7.076], [0.245, 3.964, 9.349], [9.332, 1.722, 10.301], [5.194, 0.178, 8.137], [0.514, 9.245, 5.473], [6.644, 5.122, 7.08], [0.252, 3.848, 5.581], [9.777, 5.136, 5.819], [3.992, 8.659, 11.702], [4.144, 1.71, 11.576], [8.309, 4.967, 5.097], [0.43, 1.904, 19.38], [5.65, 8.4, 21.524], [5.651, 5.681, 21.34], [2.153, 6.935, 22.922], [2.152, 5.682, 21.34], [3.528, 3.743, 15.917], [9.066, 5.868, 19.17], [5.648, 1.68, 22.913], [7.6, 7.992, 16.191], [3.898, 0.387, 23.278], [0.365, 9.808, 19.665], [7.399, 9.517, 21.81], [0.4, 4.272, 21.828], [2.147, 3.155, 21.531], [3.872, 8.505, 18.066], [7.396, 2.827, 23.347], [9.146, 1.68, 22.916], [9.149, 3.158, 21.535], [7.848, 5.377, 17.34], [3.885, 3.226, 18.048], [9.304, 2.305, 17.416], [7.399, 8.081, 23.344], [2.143, 0.431, 21.327], [9.154, 5.686, 21.346], [9.146, 0.433, 21.327], [2.152, 8.402, 21.524], [7.452, 4.499, 19.659], [0.397, 2.826, 23.349], [5.648, 0.429, 21.326], [5.488, 9.707, 14.785], [3.899, 4.27, 21.82], [2.094, 0.664, 19.222], [2.135, 2.054, 17.48], [5.651, 5.823, 19.218], [3.901, 8.083, 23.342], [2.17, 5.933, 19.3], [7.163, 3.326, 17.571], [0.512, 3.452, 17.894], [5.455, 4.489, 17.737], [3.874, 4.496, 19.716], [5.65, 6.933, 22.923], [9.822, 10.246, 17.45], [0.542, 7.144, 19.425], [3.857, 9.781, 19.67], [7.396, 0.385, 23.283], [3.903, 5.638, 23.295], [5.509, 7.251, 17.551], [2.282, 4.651, 17.728], [3.823, 1.772, 19.488], [3.9, 9.518, 21.806], [7.527, 9.86, 19.574], [1.636, 5.565, 14.567], [7.4, 5.638, 23.3], [9.132, 7.699, 18.168], [9.15, 8.404, 21.532], [7.036, 2.769, 15.702], [9.224, 0.787, 19.189], [5.65, 3.154, 21.528], [0.408, 5.639, 23.303], [2.146, 1.68, 22.914], [5.453, 1.983, 17.59], [5.655, 0.715, 19.178], [7.206, 8.408, 18.141], [3.92, 7.046, 19.497], [0.401, 9.52, 21.808], [0.395, 0.385, 23.283], [9.152, 6.937, 22.928], [10.039, 0.99, 15.89], [7.399, 4.272, 21.825], [3.614, 8.284, 15.838], [3.897, 2.827, 23.344], [0.404, 8.083, 23.342], [0.369, 4.537, 19.678], [10.636, 7.878, 16.192], [7.231, 7.042, 19.577], [10.215, 5.272, 17.405], [7.435, 1.825, 19.094], [5.122, 7.997, 12.661], [10.01, 2.623, 12.739], [6.497, 1.098, 14.799], [0.528, 8.42, 17.928], [4.691, 6.059, 15.02], [2.109, 9.705, 17.768], [7.178, 7.171, 13.864], [5.594, 9.753, 17.775], [3.33, 9.881, 14.666], [4.081, 1.26, 14.933], [5.774, 7.702, 15.264], [2.522, 2.358, 15.155], [2.166, 3.06, 13.556], [0.499, 2.973, 15.592], [9.064, 6.466, 16.045], [0.294, 4.156, 13.867], [2.245, 7.18, 17.601], [3.169, 7.572, 10.843], [2.968, 5.875, 15.883], [9.341, 5.271, 14.5]]}, "run_times": ["melt and quench of 2 cells with the learned potential PET-MAD, 64 runs (169 atoms): 2,537 to 5,374 s each on 4 vCPUs (AMD EPYC, Intel Xeon).", "r²SCAN relaxation, 128 runs (169 atoms): 93 to 1,081 s each on 16 vCPUs (AMD EPYC, Intel Xeon).", "HSE06 single point, 4 runs (169 atoms): 486 to 819 s each on 16 vCPUs (AMD EPYC, Intel Xeon)."]}